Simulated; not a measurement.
{"formula": "BaBi2S4", "space_group": "Cmcm", "property": "surface energy and band edges", "of": {"face": "(1 3 0)", "termination": "BaS, with 2 S at 0.41 Å beneath it as cut"}, "method": {"name": "r²SCAN+rVV10 on a slab, with HSE06 for the band edges that are marked so", "program": "dft", "known_error": "In our tests on ten faces, ionisation energies were on average 0.4 eV off in HSE06 and 0.8 in r²SCAN, and up to 1.1 and 1.7 too low (MgO), and seven faces' affinities 0.3 and 0.4 eV off on average, and up to 0.9 and 1.2; the surface energy is untested."}, "notes": ["The cut breaks 6.4 Bi–S (2.79 to 2.90 Å) and 4.8 Ba–S (3.06 to 3.22 Å) bonds per nm², for the two new faces together.", "The slab is bare and stoichiometric. A learned potential (PET-OMat) chose its cut and starting positions, from which r²SCAN+rVV10 relaxed it, with its middle held. A reconstruction may have been missed.", "The remaining notes are on the crystal's structure and ground state.", "The ground state's two gaps alone don't show whether spin–orbit coupling has inverted the bands.", "Without spin–orbit coupling, the gap in r²SCAN+rVV10 of a compound of Pb, Bi or Po can be far wider than the real one, as it is in PbTe and Bi₂Te₃.", "With spin–orbit coupling a gap in r²SCAN+rVV10 is usually too narrow, unless the bands are inverted, so it needn't be nearer the real one than the gap without."], "caution": "Some of these results are doubtful; see the notes after them.", "structure": {"cell": {"a": 4.101, "b": 13.447, "c": 13.808}, "sites": [["Ba", "4c", 0, 0.112, 0.25], ["Bi", "8f", 0, 0.3659, 0.0696], ["S", "4a", 0, 0, 0], ["S", "4c", 0, 0.4428, 0.25], ["S", "8f", 0, 0.2674, 0.6142]], "relaxed_in": "r²SCAN+rVV10", "starting_structure": "a calculated one from the Alexandria database", "slab": {"atoms": 84, "thickness_A": 18.2, "surface_cell": {"a": 9.11, "b": 13.81, "gamma": 90.0}}}, "values": {"surface_energy_J_per_m2": 0.45, "ionisation_energy_eV": 4.67, "electron_affinity_eV": 3.5, "ionisation_energy_hse06_eV": 4.84, "electron_affinity_hse06_eV": 3.38, "gap_at_face_eV": 1.17, "tensile_surface_stress_averaged_over_directions_N_per_m": 0.1, "outer_atoms_move_out_from_slab_middle_A": {"S": 0.18, "Ba": -0.12}}, "ground_state": {"method": "r²SCAN+rVV10", "program": "dft", "energy_above_hull_meV_per_atom": 32, "magnetic_order": "none"}, "notes_on_the_results": {"notes": ["The surface stress isn't converged with thickness: a thinner slab gives -0.1 N/m.", "The values leave out spin–orbit coupling, which takes the crystal's gap from 1.17 to 0.51 eV, and can move both band edges. If it inverts the bands, the real face may have states that cross the gap.", "The remaining notes are on the crystal's structure and ground state.", "The crystal lies 32 meV per atom above another structure of this formula, one from the Materials Project in space group P-6."]}, "run_times": {"this_property": ["The learned potential PET-OMat, first guess at the structure, which DFT may not use (14 atoms): 10 s on 4 vCPUs (AMD EPYC).", "The learned potential PET-OMat, screening and relaxations of candidate slabs, 3 runs (at most 128 atoms): from 54 s (1 face) to 7.7 min (13 faces) on 16 vCPUs (AMD EPYC), summing to 10 min.", "r²SCAN+rVV10 relaxation in a fixed cell, 6 runs (cell with vacuum): from 11 s (14 atoms, 16 k-points, 5 steps) to 1.8 min (112 atoms, 4 k-points, 6 steps) on 16 vCPUs, summing to 5.3 min.", "r²SCAN+rVV10 single point, 8 runs (cell with vacuum): from 8 s (70 atoms, 1 k-point) to 55 s (112 atoms, 4 k-points) on 16 vCPUs, summing to 3.8 min.", "r²SCAN+rVV10 single point, 5 runs (14 atoms): from 11 s (30 k-points) to 20 s (15 k-points, cell with vacuum) on 4 vCPUs (Intel Xeon), summing to 72 s.", "r²SCAN+rVV10 single point with band energies, 3 runs (cell with vacuum): from 61 s (28 atoms, 15 k-points, bands at 32 k-points) to 1.9 min (112 atoms, 4 k-points, bands at 12 k-points) on 16 vCPUs, summing to 4.8 min.", "r²SCAN+rVV10 single point with band energies, 2 runs (14 atoms, bands at 1 k-point): 12 s (40 k-points) and 18 s (24 k-points) on 4 vCPUs (Intel Xeon).", "HSE06 single point with band energies (14 atoms, 40 k-points, bands at 2 k-points): 21 s on 16 vCPUs (AMD EPYC).", "HSE06 single point, 3 runs (cell with vacuum): from 15 s (14 atoms, 9 k-points) to 96 s (70 atoms, 1 k-point) on 16 vCPUs, summing to 3.1 min.", "Together these used 7.5 vCPU-hours.", "These runs were for 3 cuts of its faces together."]}}